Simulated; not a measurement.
{"material": "amorphous SiO₂/largely crystalline HfO₂ with an oxide layer of 75% P and 25% In", "family": "dipole layers between amorphous silica and largely crystalline hafnia", "design": {"dopant": "P", "codopant": "In", "share": 25}, "added_cations_1e14_per_cm2": {"In": 1.81, "P": 5.44}, "method": "Learned potentials made this structure. NEP89 quenched the two films, and PET-MAD relaxed them, and then, with every mass set to 25 u, melted the middle of the stack at 5000 K, held it at 3200 K for 4.5 ps, cooled it to 1400 K in 9 ps and then to 100 K, and relaxed it. r²SCAN at 500 eV (PAW, Γ point, dipole correction) then relaxed it for up to 12 steps, towards 0.12 eV/Å. Atoms tagged 0 stayed where the potentials put them, and those tagged 2 moved as one body. The undoped stacks' and crystalline oxides' values were calculated beforehand in the DFT code, with the same PAW files. A threshold shift is the vacuum step of a blank, which is the same stack with a layer of HfO₂, less this stack's. In trials with P alone, no chain of bonds joined the silica to the hafnia in 3 of 16 cells. The shift of such a cell is that of two separate faces with the oxide between them, and not of a bonded gate stack.", "check_against_measurements": "This method missed its check: for six elements, differences between mean shifts were 0.32 V off, where 0.25 was allowed and predicting no change gives 0.44. That supports a large change's direction, and not its size. The other quantities are unchecked. No measured shift was compared for In. No measured shift was compared for P.", "limits": "There is no silicon channel, gate metal or fixed charge, and the layer was put at the interface by hand. The potentials have no explicit long-range electrostatics. PET-MAD's energies favour large dipoles more than r²SCAN's do, so it probably exaggerates differences between layers. The slab's free faces can set its gap. The melt's height is fixed by an assumed volume for each oxide, which the added thickness mostly repeats.", "note": "This is one small glass. Its step scatters from glass to glass by 0.6 to 1.2 V, depending on the layer, so only the mean of many is a prediction. A state's shares are as the DFT code divides it among the atoms, and another division would give other shares.", "zero_of_the_shifts": "The blank only adds HfO₂ to HfO₂, which should shift nothing, yet its vacuum step lies 0.26 ± 0.05 V from that of the stack with no layer, for an unknown cause. So the zero of these shifts is unsure by about that much, and those from the blank were mostly more negative than the measured ones.", "threshold_shift_of_all_cells_V": {"mean": -0.354, "standard_error": 0.098, "cells": 124, "mean_from_the_stack_with_no_layer": -0.081}, "r2SCAN": {"vacuum_step_hafnia_less_silica_eV": -2.184, "slab_gap_eV": 3.841, "highest_filled_state_shares": {"Si": 0.04, "O": 0.96, "Hf": 0.0, "In": 0.0, "P": 0.0}, "lowest_empty_state_shares": {"Si": 0.0, "O": 0.39, "Hf": 0.61, "In": 0.0, "P": 0.0}, "threshold_shift_V": 0.937, "largest_force_left_eV_per_angstrom": 0.067, "dopants": {"In": {"effective_coordination_number": 4.86, "oxygen_bond_angstrom": 2.081, "share_of_its_oxygens_on_Si": 0.18, "share_of_its_oxygens_on_Hf": 0.45}, "P": {"effective_coordination_number": 3.95, "oxygen_bond_angstrom": 1.535, "share_of_its_oxygens_on_Si": 0.13, "share_of_its_oxygens_on_Hf": 0.65}}, "Si_O_Si_bridges": 45, "oxygens_on_one_Si": 6, "O_O_bonds": 0}, "structure_from_the_learned_potentials": {"cell_angstrom": [10.5, 10.5, 30.0], "elements": "Si O O O O O O Si O Si O O Si O Si Si O O O O O O O Si O Si Si Si O Si O O Si O Si O O O Si Si O O O O O O Si Si O O O O O O Si Si O O O O O Si Si O O O O Si O Si O Si Hf O O Hf O O Hf Hf Hf O O Hf O O Hf O O O O O O Hf Hf O O Hf O O O O O O O O Hf O O Hf O O Hf Hf O O Hf O O O O O O Hf O Hf O O O Hf O O O Hf Hf Hf Hf O O O O O Hf Hf O O O In P O O P O P O O In O O O O O P O P O O O O P", "tags": "11101010101011101001100101010110001111101001011000011100110100110100000121111222111222112121221211121112111222122122121122212111121221212121222211111111111111111111111111", "positions_angstrom": [[7.283, 5.23, 14.184], [2.063, 0.093, 10.993], [1.977, 0.616, 21.191], [4.388, 4.452, 6.094], [10.237, 6.636, 11.163], [7.135, 4.186, 6.027], [1.949, 8.15, 11.825], [8.097, 5.47, 6.402], [6.775, 5.149, 12.688], [2.338, 1.19, 5.838], [6.315, 1.334, 9.837], [5.652, 2.505, 7.471], [5.039, 7.991, 9.63], [4.468, 6.692, 10.428], [10.232, 6.132, 14.8], [0.326, 8.301, 8.463], [8.438, 8.523, 11.675], [5.387, 7.601, 8.071], [7.51, 8.94, 7.005], [6.395, 2.585, 12.184], [4.219, 1.343, 11.629], [2.685, 3.723, 7.806], [7.8, 0.941, 7.595], [3.807, 5.764, 11.622], [9.202, 10.196, 5.449], [6.227, 4.074, 11.611], [0.176, 9.542, 5.781], [1.1, 6.767, 12.047], [9.549, 5.746, 5.701], [2.949, 1.392, 10.611], [10.378, 0.81, 17.163], [5.148, 8.707, 5.81], [6.307, 1.23, 8.243], [0.181, 9.492, 7.395], [2.4, 9.077, 10.584], [3.991, 6.243, 13.135], [9.485, 8.312, 9.321], [3.921, 9.108, 10.043], [7.355, 5.194, 9.149], [5.132, 10.328, 6.066], [7.746, 6.498, 10.047], [1.743, 5.409, 5.866], [5.978, 4.854, 8.308], [2.155, 5.624, 11.508], [0.517, 6.892, 7.673], [3.651, 1.636, 9.172], [6.874, 8.984, 11.724], [0.481, 6.482, 6.099], [0.49, 7.967, 5.313], [2.345, 2.781, 5.38], [3.814, 0.568, 5.52], [6.36, 8.712, 10.204], [1.63, 8.514, 9.312], [0.581, 6.844, 13.606], [2.765, 4.144, 6.236], [6.256, 7.944, 6.741], [7.216, 4.086, 10.32], [6.179, 8.088, 12.811], [8.501, 5.274, 7.978], [4.64, 4.368, 11.366], [6.557, 0.323, 5.403], [7.849, 10.387, 6.334], [5.848, 1.292, 11.394], [6.579, 0.039, 12.079], [1.267, 0.123, 5.208], [1.658, 2.419, 10.08], [5.297, 0.058, 7.692], [2.272, 2.344, 8.551], [1.971, 1.234, 7.422], [5.749, 4.013, 6.917], [7.004, 6.656, 6.122], [8.956, 7.454, 10.573], [10.046, 2.209, 24.356], [4.957, 3.352, 19.948], [5.091, 6.128, 19.474], [6.645, 5.772, 20.534], [8.574, 2.189, 19.163], [3.648, 3.958, 24.783], [2.206, 7.457, 23.261], [4.797, 5.706, 24.349], [9.219, 7.355, 18.064], [3.674, 0.805, 18.598], [1.836, 7.391, 21.193], [10.044, 5.708, 24.365], [6.046, 5.707, 22.764], [6.088, 0.456, 24.73], [3.152, 2.255, 20.209], [9.884, 8.082, 20.105], [8.896, 7.46, 24.792], [0.023, 5.949, 18.817], [8.9, 0.465, 24.791], [9.918, 0.065, 20.718], [8.897, 3.957, 24.786], [4.795, 9.204, 24.355], [8.12, 0.724, 17.772], [0.796, 9.202, 22.78], [7.341, 3.926, 21.134], [0.046, 1.956, 20.819], [2.69, 6.031, 19.038], [0.839, 3.96, 24.729], [7.35, 7.528, 21.135], [2.249, 3.903, 21.097], [5.691, 3.786, 17.061], [3.324, 9.205, 22.967], [9.888, 6.835, 16.204], [5.028, 9.174, 19.07], [3.54, 7.757, 18.437], [8.575, 2.21, 22.967], [0.84, 0.458, 24.729], [7.461, 7.459, 23.258], [0.046, 8.898, 17.698], [3.648, 7.456, 24.782], [10.047, 9.208, 24.366], [1.226, 5.605, 20.445], [8.574, 9.211, 22.98], [3.32, 5.707, 22.966], [8.305, 9.251, 20.625], [0.803, 2.208, 22.774], [8.062, 5.697, 19.102], [8.052, 9.429, 18.685], [0.794, 5.711, 22.778], [3.327, 2.206, 22.973], [6.089, 3.963, 24.73], [6.506, 2.196, 20.577], [3.649, 0.455, 24.786], [1.045, 9.207, 20.621], [3.004, 3.186, 18.412], [6.209, 0.906, 18.753], [8.79, 9.883, 16.147], [7.462, 0.46, 23.263], [7.414, 0.491, 21.188], [8.573, 5.71, 22.976], [6.088, 7.453, 24.725], [4.187, 4.706, 18.156], [7.459, 3.96, 23.258], [9.403, 4.203, 18.634], [4.795, 2.207, 24.362], [10.198, 3.975, 20.488], [6.049, 2.213, 22.779], [8.197, 4.018, 16.962], [0.838, 7.459, 24.739], [6.049, 9.203, 22.772], [2.21, 3.956, 23.257], [2.211, 0.456, 23.259], [1.184, 1.892, 19.302], [4.879, 6.556, 17.049], [7.154, 1.833, 16.392], [4.554, 7.992, 13.908], [6.088, 7.193, 16.314], [2.311, 9.035, 19.164], [2.846, 0.191, 16.211], [1.49, 4.159, 16.194], [6.945, 3.762, 14.859], [10.244, 9.869, 16.572], [2.69, 5.008, 16.596], [0.772, 9.56, 15.429], [1.931, 1.631, 17.359], [2.686, 8.208, 16.601], [1.922, 2.799, 15.662], [0.681, 4.823, 15.06], [8.83, 5.593, 14.185], [4.782, 0.774, 20.683], [2.392, 9.377, 15.656], [0.473, 3.853, 17.347], [4.897, 0.175, 19.231], [5.568, 8.489, 15.718], [6.388, 6.253, 15.091], [2.892, 9.12, 14.259], [7.313, 7.322, 17.172], [6.973, 3.354, 16.355]]}, "structure_after_r2SCAN": {"cell_angstrom": [10.5, 10.5, 30.0], "elements": "Si O O O O O O Si O Si O O Si O Si Si O O O O O O O Si O Si Si Si O Si O O Si O Si O O O Si Si O O O O O O Si Si O O O O O O Si Si O O O O O Si Si O O O O Si O Si O Si Hf O O Hf O O Hf Hf Hf O O Hf O O Hf O O O O O O Hf Hf O O Hf O O O O O O O O Hf O O Hf O O Hf Hf O O Hf O O O O O O Hf O Hf O O O Hf O O O Hf Hf Hf Hf O O O O O Hf Hf O O O In P O O P O P O O In O O O O O P O P O O O O P", "tags": "11101010101011101001100101010110001111101001011000011100110100110100000121111222111222112121221211121112111222122122121122212111121221212121222211111111111111111111111111", "positions_angstrom": [[7.724, 4.815, 14.2], [2.111, 0.045, 11.008], [2.663, 0.147, 21.213], [4.388, 4.452, 6.094], [10.344, 6.569, 11.184], [7.135, 4.186, 6.027], [2.012, 8.068, 11.836], [8.097, 5.47, 6.402], [7.072, 4.876, 12.761], [2.338, 1.19, 5.838], [6.331, 1.246, 9.842], [5.652, 2.505, 7.471], [5.088, 7.935, 9.644], [4.597, 6.623, 10.47], [10.681, 5.652, 14.768], [0.326, 8.301, 8.463], [8.569, 8.509, 11.64], [5.387, 7.601, 8.071], [7.51, 8.94, 7.005], [6.502, 2.424, 12.181], [4.239, 1.326, 11.612], [2.685, 3.723, 7.806], [7.8, 0.941, 7.595], [3.966, 5.664, 11.64], [9.202, 10.196, 5.449], [6.401, 3.923, 11.624], [0.176, 9.542, 5.781], [1.248, 6.638, 12.012], [9.549, 5.746, 5.701], [2.968, 1.355, 10.594], [10.874, 0.417, 17.113], [5.148, 8.707, 5.81], [6.307, 1.23, 8.243], [0.181, 9.492, 7.395], [2.435, 9.026, 10.604], [4.113, 6.079, 13.182], [9.48, 8.217, 9.299], [3.953, 9.025, 10.059], [7.376, 5.144, 9.158], [5.132, 10.328, 6.066], [7.823, 6.381, 10.139], [1.743, 5.409, 5.866], [5.978, 4.854, 8.308], [2.322, 5.529, 11.457], [0.517, 6.892, 7.673], [3.656, 1.611, 9.152], [6.982, 8.873, 11.723], [0.481, 6.482, 6.099], [0.49, 7.967, 5.313], [2.345, 2.781, 5.38], [3.814, 0.568, 5.52], [6.425, 8.612, 10.22], [1.613, 8.523, 9.34], [0.855, 6.545, 13.604], [2.765, 4.144, 6.236], [6.256, 7.944, 6.741], [7.296, 3.965, 10.27], [6.463, 7.867, 12.82], [8.501, 5.274, 7.978], [4.836, 4.297, 11.401], [6.557, 0.323, 5.403], [7.849, 10.387, 6.334], [5.86, 1.173, 11.393], [6.522, -0.116, 12.096], [1.267, 0.123, 5.208], [1.68, 2.393, 10.092], [5.297, 0.058, 7.692], [2.272, 2.344, 8.551], [1.971, 1.234, 7.422], [5.749, 4.013, 6.917], [7.004, 6.656, 6.122], [9.045, 7.368, 10.589], [10.76, 1.74, 24.38], [5.573, 2.703, 20.021], [5.818, 5.313, 19.619], [7.409, 5.275, 20.59], [9.11, 1.73, 19.165], [4.363, 3.489, 24.806], [2.92, 6.988, 23.285], [5.511, 5.237, 24.373], [9.826, 6.921, 18.046], [4.275, 0.452, 18.572], [2.497, 6.952, 21.193], [10.759, 5.239, 24.388], [6.76, 5.238, 22.788], [6.802, -0.013, 24.754], [3.789, 1.77, 20.233], [10.571, 7.692, 20.025], [9.611, 6.991, 24.815], [0.696, 5.506, 18.804], [9.614, -0.004, 24.814], [10.58, -0.383, 20.857], [9.612, 3.488, 24.81], [5.509, 8.735, 24.378], [8.649, 0.299, 17.731], [1.51, 8.733, 22.803], [8.026, 3.42, 21.15], [0.675, 1.521, 20.875], [3.378, 5.775, 18.996], [1.554, 3.491, 24.753], [8.08, 7.074, 21.16], [2.909, 3.46, 21.117], [6.239, 3.375, 17.1], [4.038, 8.736, 22.991], [10.346, 6.258, 16.219], [5.449, 8.712, 18.842], [3.89, 7.477, 18.075], [9.29, 1.741, 22.991], [1.554, -0.01, 24.753], [8.176, 6.99, 23.281], [0.571, 8.453, 17.439], [4.362, 6.988, 24.805], [10.761, 8.739, 24.39], [1.929, 5.173, 20.404], [9.289, 8.742, 23.004], [4.035, 5.238, 22.989], [8.983, 8.809, 20.627], [1.517, 1.738, 22.797], [8.744, 5.271, 19.068], [8.716, 9.021, 18.696], [1.508, 5.242, 22.801], [4.041, 1.737, 22.996], [6.803, 3.494, 24.753], [7.173, 1.683, 20.562], [4.363, -0.014, 24.809], [1.704, 8.774, 20.647], [3.534, 2.853, 18.503], [6.794, 0.373, 18.73], [9.249, 9.548, 16.049], [8.177, -0.009, 23.286], [8.075, 0.013, 21.22], [9.288, 5.241, 23.0], [6.802, 6.984, 24.749], [4.78, 4.323, 18.194], [8.174, 3.491, 23.281], [10.038, 3.765, 18.602], [5.509, 1.738, 24.385], [10.852, 3.518, 20.444], [6.763, 1.744, 22.803], [8.748, 3.515, 16.974], [1.553, 6.99, 24.763], [6.763, 8.734, 22.796], [2.925, 3.487, 23.28], [2.926, -0.013, 23.282], [1.754, 1.39, 19.326], [5.462, 6.175, 17.169], [7.618, 1.391, 16.376], [4.931, 7.681, 14.005], [6.637, 6.827, 16.379], [2.732, 8.665, 19.003], [3.236, -0.253, 16.336], [2.096, 3.797, 16.124], [7.399, 3.35, 14.879], [10.711, 9.521, 16.433], [3.234, 4.687, 16.594], [1.197, 9.323, 15.218], [2.44, 1.326, 17.377], [3.062, 7.784, 16.211], [2.597, 2.445, 15.634], [1.28, 4.447, 14.98], [9.3, 5.04, 14.166], [5.395, 0.153, 20.66], [2.79, 9.118, 15.464], [1.058, 3.415, 17.257], [5.448, -0.304, 19.175], [6.022, 8.094, 15.799], [6.943, 5.882, 15.172], [3.417, 9.09, 14.104], [7.866, 7.006, 17.218], [7.49, 2.914, 16.363]]}, "run_times": ["melt and quench of 2 cells with the learned potential PET-MAD, 64 runs (170 atoms): 2,141 to 4,055 s each on 4 vCPUs (AMD EPYC, Intel Xeon).", "r²SCAN relaxation, 128 runs (170 atoms): 120 to 1,456 s each on 16 vCPUs (AMD EPYC, Intel Xeon).", "HSE06 single point, 4 runs (170 atoms): 403 to 1,291 s each on 16 vCPUs (AMD EPYC, Intel Xeon)."]}